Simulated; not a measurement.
{"series": "recombinative desorption, as the strain changes (reaction: H* + H* → H₂(g); crystal: GaN; face: (0001); cover of the other sites: H; at two neighbouring top atoms (Ga–H and Ga–H), with one top atom in four uncovered)", "what_changes": "the strain", "about": "These values are gathered from the members' own records, and the series may have further members that aren't given here. A pair of members is compared in the methods that have both. The methods disagree on it if two put it in opposite orders, each by more than any stated margin, and it's otherwise too close to tell if one is within that margin. Signs are counted likewise. A percentage is null where the mean size is within the margin. Agreement between methods doesn't show that they're right.", "quantities": [{"quantity": "the barrier from the lowest earlier minimum on the surface to the saddle, in eV", "methods_and_checks": ["Plane-wave PAW DFT on slabs in the DFT code, with no zero-point terms. A learned potential proposed the structures, r²SCAN+rVV10 converged them, and any other method is a single point on those. This sort of step missed our check against measurements. Against 6 measured barriers to the desorption of H₂ from Si, Ge and diamond, and of HCl and HBr from Ge, with zero-point terms added and the lowest of our mechanisms for each, r²SCAN+rVV10 was off by 0.33 eV on average (15% of their mean size), and too high in 4. On the same structures the error was 0.34 eV (15%) in HSE06-D3(BJ), 0.43 eV (19%) in rev-vdW-DF2, 0.49 eV (21%) in RPBE. Of 8 differences over 0.3 eV between those cases, r²SCAN+rVV10 had the right sign in 8, and was off by 0.63 eV (39%) on average. Most of the references rest on desorption peaks with an assumed prefactor, and are uncertain by about 15%. The largest misses, on diamond, are each for one mechanism. RPBE has no dispersion term, so can put a state that dispersion binds, as it does a large adsorbed molecule, far too high. The methods' agreement is therefore also counted without it."], "members": [{"member": "strained by −3.0% in its plane", "r²SCAN+rVV10": 2.61, "HSE06-D3(BJ)": 2.73, "rev-vdW-DF2": 2.48, "RPBE": 2.41, "ωB97M-V": 2.94}, {"member": "strained by −1.5% in its plane", "r²SCAN+rVV10": 2.59, "HSE06-D3(BJ)": 2.71, "rev-vdW-DF2": 2.44, "RPBE": 2.38, "ωB97M-V": 2.92}, {"member": "none", "r²SCAN+rVV10": 2.55, "HSE06-D3(BJ)": 2.68, "rev-vdW-DF2": 2.41, "RPBE": 2.34}, {"member": "strained by +1.5% in its plane", "r²SCAN+rVV10": 2.51, "HSE06-D3(BJ)": 2.64, "rev-vdW-DF2": 2.35, "RPBE": 2.28}, {"member": "strained by +3.0% in its plane", "r²SCAN+rVV10": 2.46, "HSE06-D3(BJ)": 2.59, "rev-vdW-DF2": 2.28, "RPBE": 2.23}], "agreement": {"margin": 0.03, "all methods but RPBE": {"on_each_member's_sign": {"agree": 5, "disagree": 0}, "on_each_pair's_order": {"agree": 8, "disagree": 0, "too_close_to_tell": 2}}, "all methods": {"on_each_member's_sign": {"agree": 5, "disagree": 0}, "on_each_pair's_order": {"agree": 8, "disagree": 0, "too_close_to_tell": 2}}, "HSE06-D3(BJ) against r²SCAN+rVV10": {"on_each_member's_sign": {"agree": 5, "disagree": 0}, "on_each_pair's_order": {"agree": 8, "disagree": 0, "too_close_to_tell": 2}, "mean_difference": 0.126, "mean_absolute_difference_as_percent_of_the_mean_size": 5.0, "mean_absolute_difference_in_changes_between_members_as_percent_of_their_mean_size": 7.9}, "rev-vdW-DF2 against r²SCAN+rVV10": {"on_each_member's_sign": {"agree": 5, "disagree": 0}, "on_each_pair's_order": {"agree": 8, "disagree": 0, "too_close_to_tell": 2}, "mean_difference": -0.152, "mean_absolute_difference_as_percent_of_the_mean_size": 6.0, "mean_absolute_difference_in_changes_between_members_as_percent_of_their_mean_size": 31.6}, "ωB97M-V against r²SCAN+rVV10": {"on_each_member's_sign": {"agree": 2, "disagree": 0}, "on_each_pair's_order": {"agree": 0, "disagree": 0, "too_close_to_tell": 1}, "mean_difference": 0.33, "mean_absolute_difference_as_percent_of_the_mean_size": 12.7, "mean_absolute_difference_in_changes_between_members_as_percent_of_their_mean_size": null}, "RPBE against r²SCAN+rVV10": {"on_each_member's_sign": {"agree": 5, "disagree": 0}, "on_each_pair's_order": {"agree": 9, "disagree": 0, "too_close_to_tell": 1}, "mean_difference": -0.216, "mean_absolute_difference_as_percent_of_the_mean_size": 8.5, "mean_absolute_difference_in_changes_between_members_as_percent_of_their_mean_size": 21.1}}}, {"quantity": "the largest rise on the whole way from the reactants to the products, any desorption included, in eV", "methods_and_checks": ["Plane-wave PAW DFT on slabs in the DFT code, with no zero-point terms. A learned potential proposed the structures, r²SCAN+rVV10 converged them, and any other method is a single point on those. This sort of step missed our check against measurements. Against 6 measured barriers to the desorption of H₂ from Si, Ge and diamond, and of HCl and HBr from Ge, with zero-point terms added and the lowest of our mechanisms for each, r²SCAN+rVV10 was off by 0.33 eV on average (15% of their mean size), and too high in 4. On the same structures the error was 0.34 eV (15%) in HSE06-D3(BJ), 0.43 eV (19%) in rev-vdW-DF2, 0.49 eV (21%) in RPBE. Of 8 differences over 0.3 eV between those cases, r²SCAN+rVV10 had the right sign in 8, and was off by 0.63 eV (39%) on average. Most of the references rest on desorption peaks with an assumed prefactor, and are uncertain by about 15%. The largest misses, on diamond, are each for one mechanism. RPBE has no dispersion term, so can put a state that dispersion binds, as it does a large adsorbed molecule, far too high. The methods' agreement is therefore also counted without it."], "members": [{"member": "strained by −3.0% in its plane", "r²SCAN+rVV10": 2.61, "HSE06-D3(BJ)": 2.73, "rev-vdW-DF2": 2.48, "RPBE": 2.41, "ωB97M-V": 2.94}, {"member": "strained by −1.5% in its plane", "r²SCAN+rVV10": 2.59, "HSE06-D3(BJ)": 2.71, "rev-vdW-DF2": 2.44, "RPBE": 2.38, "ωB97M-V": 2.92}, {"member": "none", "r²SCAN+rVV10": 2.55, "HSE06-D3(BJ)": 2.68, "rev-vdW-DF2": 2.41, "RPBE": 2.34}, {"member": "strained by +1.5% in its plane", "r²SCAN+rVV10": 2.51, "HSE06-D3(BJ)": 2.64, "rev-vdW-DF2": 2.35, "RPBE": 2.28}, {"member": "strained by +3.0% in its plane", "r²SCAN+rVV10": 2.46, "HSE06-D3(BJ)": 2.59, "rev-vdW-DF2": 2.28, "RPBE": 2.23}], "agreement": {"margin": 0.03, "all methods but RPBE": {"on_each_member's_sign": {"agree": 5, "disagree": 0}, "on_each_pair's_order": {"agree": 8, "disagree": 0, "too_close_to_tell": 2}}, "all methods": {"on_each_member's_sign": {"agree": 5, "disagree": 0}, "on_each_pair's_order": {"agree": 8, "disagree": 0, "too_close_to_tell": 2}}, "HSE06-D3(BJ) against r²SCAN+rVV10": {"on_each_member's_sign": {"agree": 5, "disagree": 0}, "on_each_pair's_order": {"agree": 8, "disagree": 0, "too_close_to_tell": 2}, "mean_difference": 0.126, "mean_absolute_difference_as_percent_of_the_mean_size": 5.0, "mean_absolute_difference_in_changes_between_members_as_percent_of_their_mean_size": 7.9}, "rev-vdW-DF2 against r²SCAN+rVV10": {"on_each_member's_sign": {"agree": 5, "disagree": 0}, "on_each_pair's_order": {"agree": 8, "disagree": 0, "too_close_to_tell": 2}, "mean_difference": -0.152, "mean_absolute_difference_as_percent_of_the_mean_size": 6.0, "mean_absolute_difference_in_changes_between_members_as_percent_of_their_mean_size": 31.6}, "ωB97M-V against r²SCAN+rVV10": {"on_each_member's_sign": {"agree": 2, "disagree": 0}, "on_each_pair's_order": {"agree": 0, "disagree": 0, "too_close_to_tell": 1}, "mean_difference": 0.33, "mean_absolute_difference_as_percent_of_the_mean_size": 12.7, "mean_absolute_difference_in_changes_between_members_as_percent_of_their_mean_size": null}, "RPBE against r²SCAN+rVV10": {"on_each_member's_sign": {"agree": 5, "disagree": 0}, "on_each_pair's_order": {"agree": 9, "disagree": 0, "too_close_to_tell": 1}, "mean_difference": -0.216, "mean_absolute_difference_as_percent_of_the_mean_size": 8.5, "mean_absolute_difference_in_changes_between_members_as_percent_of_their_mean_size": 21.1}}}, {"quantity": "the reaction energy, in eV", "methods_and_checks": ["Plane-wave PAW DFT on slabs in the DFT code, with no zero-point terms. A learned potential proposed the structures, r²SCAN+rVV10 converged them, and any other method is a single point on those. This sort of step missed our check against measurements. Against 6 measured barriers to the desorption of H₂ from Si, Ge and diamond, and of HCl and HBr from Ge, with zero-point terms added and the lowest of our mechanisms for each, r²SCAN+rVV10 was off by 0.33 eV on average (15% of their mean size), and too high in 4. On the same structures the error was 0.34 eV (15%) in HSE06-D3(BJ), 0.43 eV (19%) in rev-vdW-DF2, 0.49 eV (21%) in RPBE. Of 8 differences over 0.3 eV between those cases, r²SCAN+rVV10 had the right sign in 8, and was off by 0.63 eV (39%) on average. Most of the references rest on desorption peaks with an assumed prefactor, and are uncertain by about 15%. The largest misses, on diamond, are each for one mechanism. RPBE has no dispersion term, so can put a state that dispersion binds, as it does a large adsorbed molecule, far too high. The methods' agreement is therefore also counted without it."], "members": [{"member": "strained by −3.0% in its plane", "r²SCAN+rVV10": 2.42, "HSE06-D3(BJ)": 2.57, "rev-vdW-DF2": 2.24, "RPBE": 1.98, "ωB97M-V": 2.72}, {"member": "strained by −1.5% in its plane", "r²SCAN+rVV10": 2.42, "HSE06-D3(BJ)": 2.58, "rev-vdW-DF2": 2.23, "RPBE": 1.98, "ωB97M-V": 2.72}, {"member": "none", "r²SCAN+rVV10": 2.41, "HSE06-D3(BJ)": 2.57, "rev-vdW-DF2": 2.22, "RPBE": 1.98}, {"member": "strained by +1.5% in its plane", "r²SCAN+rVV10": 2.38, "HSE06-D3(BJ)": 2.54, "rev-vdW-DF2": 2.18, "RPBE": 1.96}, {"member": "strained by +3.0% in its plane", "r²SCAN+rVV10": 2.33, "HSE06-D3(BJ)": 2.49, "rev-vdW-DF2": 2.12, "RPBE": 1.91}], "agreement": {"margin": 0.03, "all methods but RPBE": {"on_each_member's_sign": {"agree": 5, "disagree": 0}, "on_each_pair's_order": {"agree": 5, "disagree": 0, "too_close_to_tell": 5}}, "all methods": {"on_each_member's_sign": {"agree": 5, "disagree": 0}, "on_each_pair's_order": {"agree": 4, "disagree": 0, "too_close_to_tell": 6}}, "HSE06-D3(BJ) against r²SCAN+rVV10": {"on_each_member's_sign": {"agree": 5, "disagree": 0}, "on_each_pair's_order": {"agree": 5, "disagree": 0, "too_close_to_tell": 5}, "mean_difference": 0.158, "mean_absolute_difference_as_percent_of_the_mean_size": 6.6, "mean_absolute_difference_in_changes_between_members_as_percent_of_their_mean_size": 9.1}, "rev-vdW-DF2 against r²SCAN+rVV10": {"on_each_member's_sign": {"agree": 5, "disagree": 0}, "on_each_pair's_order": {"agree": 6, "disagree": 0, "too_close_to_tell": 4}, "mean_difference": -0.194, "mean_absolute_difference_as_percent_of_the_mean_size": 8.1, "mean_absolute_difference_in_changes_between_members_as_percent_of_their_mean_size": 31.8}, "ωB97M-V against r²SCAN+rVV10": {"on_each_member's_sign": {"agree": 2, "disagree": 0}, "on_each_pair's_order": {"agree": 0, "disagree": 0, "too_close_to_tell": 1}, "mean_difference": 0.3, "mean_absolute_difference_as_percent_of_the_mean_size": 12.4, "mean_absolute_difference_in_changes_between_members_as_percent_of_their_mean_size": null}, "RPBE against r²SCAN+rVV10": {"on_each_member's_sign": {"agree": 5, "disagree": 0}, "on_each_pair's_order": {"agree": 4, "disagree": 0, "too_close_to_tell": 6}, "mean_difference": -0.43, "mean_absolute_difference_as_percent_of_the_mean_size": 18.0, "mean_absolute_difference_in_changes_between_members_as_percent_of_their_mean_size": 27.3}}}]}